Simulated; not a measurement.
{"formula": "CeZnTl", "space_group": "P6_3/mmc", "property": "orbital make-up of the electronic states", "method": {"name": "r²SCAN, with Löwdin's projections of the states", "program": "our DFT code", "known_error": "In our tests on 61 crystals, our DFT code and VASP agreed within 0.05 eV on a centre and 1 point on a share nine times in ten, but another choice of orbitals often changes a share by 10 to 60% of itself, and typically moves a centre by 0.1 eV, or by 0.3 for an early metal's d and 0.7 for a metal's p."}, "notes": ["Our DFT code projects the states on free atoms' orbitals, made orthogonal by Löwdin's method, and our own script averages over energy, so counts and shares are approximate.", "A shell's centre is the mean energy of the middle 80% of its filled states, over all its element's atoms, and its marks are the means around their 10% and 90% points. Its count includes its share of the bonds, so a formally empty shell has one too.", "In our tests against measurement (in arXiv:1505.05245 and arXiv:2007.11150), r²SCAN put the d states of Zn and Cd 1.6 to 3.2 eV too high.", "Energies are from the Fermi level, and states are counted down to −12 eV, or −17 for Ce 5d, Zn 3d, Tl 6s and Tl 6p. A shell may have gaps between its marks, so its centre is a mean and needn't be a level. Weight in a distant band can pull a mark far out, and the centre too.", "Densities of states are of both spins, and are converged to about 5%, except beside narrow peaks and in dips. Those at the Fermi level are averaged over about 0.1 eV, so beside a steep edge they take in its tail.", "The rest of the states lies in shells that aren't named, such as most elements' outer s, or in no orbital, as between the atoms. Most metals' empty p shells aren't projected on, so their neighbours' counts and shares take in part of that weight.", "The d shell of Ce is wide enough to take in part of the neighbours' states, so its weight in the filled states and at the Fermi level can be too high.", "These states are calculated without spin–orbit coupling, which would split Ce 4f and Tl 6p.", "The remaining notes are on the crystal's structure and ground state.", "A real form can lie above another if it is made at high pressure or temperature. DFT can also misrank two forms, as r²SCAN puts rutile above anatase, and hcp Co above bcc.", "r²SCAN leaves the 4f electron of trivalent Ce at the Fermi level, which can make an insulator a metal. A partly filled 4f shell has several states in r²SCAN, and a calculation can end in one that is up to 0.1 eV per atom above the lowest.", "r²SCAN can give a metal moments that are too large, or that the real one lacks, and can choose the wrong order."], "caution": "The crystal's structure or ground state is in some doubt; see the notes after the results.", "values": {"filled_shells": {"Ce 5d": {"electrons_per_atom": 2.3, "centre_eV": -1.93, "lower_mark_eV": -6.7, "upper_mark_eV": -0.2}, "Ce 4f": {"electrons_per_atom": 1.2, "centre_eV": -0.44, "lower_mark_eV": -1.0, "upper_mark_eV": -0.2}, "Zn 3d": {"electrons_per_atom": 9.9, "centre_eV": -7.35, "lower_mark_eV": -7.6, "upper_mark_eV": -7.1}, "Tl 6s": {"electrons_per_atom": 1.4, "centre_eV": -6.95, "lower_mark_eV": -8.1, "upper_mark_eV": -3.6}, "Tl 6p": {"electrons_per_atom": 2.7, "centre_eV": -1.72, "lower_mark_eV": -4.7, "upper_mark_eV": -0.3}}, "states_at_the_fermi_level_per_eV_per_atom": 0.34, "mean_states_per_eV_per_atom_in_ranges_from_the_fermi_level": {"−1.5 to 0 eV": 0.92, "−0.3 to 0 eV": 0.86, "0 to 0.3 eV": 0.23, "0 to 1.5 eV": 1.93}, "shares_at_the_fermi_level_percent": {"Ce 5d": 49, "Tl 6p": 25, "Ce 4f": 19, "Zn 3d": 1, "the rest": 6}, "states_at_the_fermi_level_per_eV_per_atom_of_its_element": {"Ce 5d": 0.51, "Ce 4f": 0.19, "Zn 3d": 0.007, "Tl 6s": 0.004, "Tl 6p": 0.26}}, "structure": {"cell": {"a": 4.762, "c": 7.686}, "sites": [["Ce", "2a", 0, 0, 0], ["Zn", "2c", "1/3", "2/3", 0.25], ["Tl", "2d", "1/3", "2/3", 0.75]], "relaxed_in": "r²SCAN", "starting_structure": "a calculated one from the Materials Project"}, "ground_state": {"method": "r²SCAN", "program": "our DFT code", "energy_above_hull_meV_per_atom": 40, "magnetic_order": "antiferromagnetic", "kind_of_order_is_decided_in_this_method": false}, "notes_on_the_results": {"notes": ["Within 1.5 eV of the Fermi level the density of states, per eV and atom and averaged over about 0.1 eV, is highest (6.77) at the upper end of that range. Within 1.5 eV of the Fermi level it is lowest (0.20) at +0.15 eV.", "The remaining notes are on the crystal's structure and ground state.", "The crystal lies 40 meV per atom above another structure of this formula, one from OQMD in space group P6_3mc.", "The magnetic order is undecided, since the lowest states are too close to rank with confidence."]}, "run_times": {"this_property": ["Our DFT code, r²SCAN single point with density of states (12 atoms, 200 k-points, 1,008-point k-mesh for the density of states, spin-polarised): 91 s on 16 vCPUs (AMD EPYC)."]}}